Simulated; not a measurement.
{"material": "amorphous In₇₀Zn₂₀Sn₁₀ oxide", "nominal_atomic_percent": {"In": 28.57, "O": 59.18, "Sn": 4.08, "Zn": 8.16}, "how_its_cells_were_made": "The learned potential PET-MAD-S 1.6 cooled 6 melts of about 98 atoms (starting temperature 3100 to 3800 K) at 74 to 250 K/ps, with its pressure corrected to DFT's, to 45% of their starting temperature, and then to 300 K in a few ps. VASP, in r²SCAN+rVV10 without spin, then relaxed each glass's atoms and volume at 0 K. Springs kept the hot anions from pairing. So fast a quench leaves more disorder than a real glass has, and the composition may really crystallise or unmix.", "cells": 6, "density": {"method": "The volume that VASP's r²SCAN+rVV10 gave after the learned potential's quench.", "known_error": "It was 4% from the measured density (root mean square) in 45 oxide glasses and dense films.", "g_per_cm3": 6.63}, "thermal_conductivity": {"method": "Calculated by the harmonic theory of Allen and Feldman, in r²SCAN+rVV10 without spin, by our plane-wave PAW DFT code. That relaxed each cell's atoms again at its volume, to 0.003 eV/Å, and found its force constants by perturbation theory, at 500 eV and Γ. They were interpolated to 4×4×4 wavevectors, with the long-ranged forces of the Born charges. A mode's diffusivity sums its couplings to the others by the heat flux, and we gave that sum's delta function a Gaussian's standard deviation of 0.99 to 1 meV, which is four spacings of the lower half of the modes. The modes have Bose–Einstein statistics, and the structure is frozen at every temperature. Anharmonicity, the long free paths of sound waves, any electrons' heat and a film's interfaces are left out.", "known_error": "It usually reads low, and it failed its check on films. For about 55 bulk oxide glasses at room temperature, it gave a median 0.8 of the measured value, and 0.65 to 1.1 for eight in ten. About a quarter of those were measured as diffusivities, which we multiplied by our own heat capacities. For 19 oxide and nitride films the median was 0.8 too, but that range was 0.5 to 1.6, and it predicted the changes between one laboratory's films no better than assuming none. In–Zn and In–Ga–Zn oxides read 0.45 to 0.75, and no oxide of Hf or Zr could be checked. Other temperatures are nearly unchecked, and the cold values can be much lower still, as Si₃N₄'s was at 100 K.", "numerical_tests": "In tests on three to fourteen oxide cells each, other k-points, a higher cutoff or HSE06 moved the value at 300 K by under 2%. Twice the atoms moved Al₂O₃'s by 2%, and SiO₂'s by −1 ± 8%. VASP's force constants, with our own sum, agreed within 3% in two cells.", "cautions": ["Some of these results are doubtful; see the notes after them."], "at_300_k_w_per_m_k": 0.782, "its_standard_error_over_the_cells": 0.01, "by_cell_at_300_k_w_per_m_k": {"1": 0.78, "2": 0.823, "3": 0.747, "4": 0.805, "5": 0.787, "6": 0.752}, "thermal_diffusivity_at_300_k_mm2_per_s": 0.312, "by_temperature_w_per_m_k": {"100 K": 0.443, "150 K": 0.58, "200 K": 0.674, "250 K": 0.739, "300 K": 0.782, "400 K": 0.834, "500 K": 0.862, "600 K": 0.879}, "notes_on_the_results": {"cautions": ["In cells 2, 3 and 6, the Bragg reflections are near or over our limit for a glass, so there may be some crystalline order."]}}, "minimum_thermal_conductivity": {"method": "Cahill and Pohl's formula, for comparison, with the speeds of sound from Voigt's averages of VASP's r²SCAN+rVV10 elastic constants. For those a learned potential proposed how the ions follow a strain.", "known_error": "For about 75 oxides and nitrides, the value at 300 K was a median 1.0 times the measured one, and 0.7 to 1.6 for eight in ten. Such cells' Young's moduli average about a fifth under the measured ones, so the speeds are probably a tenth low.", "longitudinal_and_transverse_speeds_km_per_s": [5.0, 2.48], "at_300_k_w_per_m_k": 0.89, "at_high_temperature_w_per_m_k": 1.0}, "thermodynamics": {"method": "Our harmonic sums over the same r²SCAN+rVV10 modes of our DFT code, at constant volume.", "known_error": "They weren't checked against measurements. They leave out anharmonicity, expansion, the glass transition and the configurational entropy.", "heat_capacity_j_per_g_k": {"100 K": 0.173, "150 K": 0.25, "200 K": 0.307, "250 K": 0.349, "300 K": 0.378, "400 K": 0.414, "500 K": 0.434, "600 K": 0.446}, "vibrational_entropy_at_300_k_j_per_k_and_mole_of_atoms": 22.4, "zero_point_energy_mev_per_atom": 60.2}, "vibrations": {"method": "Our sums over the same harmonic r²SCAN+rVV10 modes and Allen–Feldman diffusivities of our DFT code, with the cells pooled. A participation ratio is 1 where all atoms share a mode's energy equally.", "known_error": "They weren't checked against measurements. In four cells of various glasses, VASP's wavenumbers agreed within about 5 cm⁻¹ (root mean square). So small a cell describes the lowest band poorly, and overstates a localised mode's participation ratio.", "columns": ["per cent of the modes", "their mean diffusivity in mm²/s", "per cent of the conductivity at 300 K", "their mean participation ratio at Γ", "per cent of the infrared intensity at Γ, by the Born charges of every cell"], "by_wavenumber_per_cm": {"0 to 50": [1.9, 0.847, 6.4, 0.19, 0.2], "50 to 100": [9.9, 0.463, 18.4, 0.29, 1.2], "100 to 150": [12.8, 0.397, 19.9, 0.32, 1.9], "150 to 200": [10.0, 0.359, 13.7, 0.36, 3.9], "200 to 250": [8.5, 0.239, 7.4, 0.35, 5.5], "250 to 300": [7.1, 0.187, 4.6, 0.32, 10.4], "300 to 350": [6.4, 0.231, 4.9, 0.28, 13.5], "350 to 400": [6.9, 0.253, 5.4, 0.28, 16.0], "400 to 450": [6.9, 0.272, 5.4, 0.28, 17.7], "450 to 500": [7.0, 0.273, 5.1, 0.28, 11.3], "500 to 550": [6.8, 0.248, 4.1, 0.25, 6.9], "550 to 600": [6.2, 0.21, 2.9, 0.23, 4.7], "600 to 650": [4.7, 0.138, 1.3, 0.15, 3.2], "650 to 700": [3.2, 0.066, 0.4, 0.07, 2.0], "700 to 750": [1.3, 0.027, 0.1, 0.04, 1.1], "750 to 800": [0.3, 0.013, 0.0, 0.02, 0.5]}}, "dielectric_response": {"method": "Perturbation theory in r²SCAN+rVV10 by our DFT code, on a shifted 2×2×2 mesh, with the ions' part from the harmonic modes at Γ. One soft mode can dominate that part in a cell, so these are medians over every cell.", "known_error": "These weren't themselves checked against measurements. In 356 oxide cells both constants were a median 2% above those of a method in VASP, whose static constant erred by about 25% against measured oxides. That one was 1.6 to 1.8 times too high for five of nine films with much La or Zr, and only 0.4 to 0.6 of the four highest measured constants, those of Nb₂O₅, SrTa₂O₆, LaLuO₃ and a bismuth borate.", "electronic_dielectric_constant": 4.49, "static_dielectric_constant": 14.4, "mean_born_charges_e": {"In": 3.24, "O": -2.13, "Sn": 3.95, "Zn": 2.14}}, "notes_on_the_results": {"remarks": ["3 of the 6 melts showed Bragg peaks at first, and ended amorphous only when cooled again, faster."]}, "run_times": ["r²SCAN+rVV10 relaxation, perturbation theory with a field and Allen–Feldman sums in our DFT code, 6 runs (98 atoms): 516 to 795 s each on 16 vCPUs (AMD EPYC)."]}